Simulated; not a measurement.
{"formula": "Hg2Cr2TiS6", "space_group": "C2/m", "property": "band gap", "method": {"name": "HSE06, without phonons or spin–orbit coupling", "program": "dft", "known_error": "In our tests HSE06 left no gap in two magnets that are measured to have one of about 1 eV or more."}, "notes": ["The calculation keeps the crystal's symmetry, so it could miss a gap that needs orbitals or charges to order, or atoms to pair.", "The remaining notes are on the crystal's structure and ground state.", "Without a U, r²SCAN+rVV10 can turn an insulating sulfide or selenide with moments into a metal, as r²SCAN did GaV₄S₈ in our tests, though most such metals had no gap in HSE06 either.", "r²SCAN+rVV10 can give a metal moments that are too large, or that the real one lacks, and can choose the wrong order."], "caution": "The crystal's structure or ground state is in some doubt; see the notes after the results.", "structure": {"cell": {"a": 5.977, "b": 10.322, "c": 7.531, "beta": 86.83}, "sites": [["Hg", "4g", 0, 0.1344, 0], ["Cr", "4h", 0, 0.3425, 0.5], ["Ti", "2c", 0, 0, 0.5], ["S", "4i", 0.3443, 0, 0.313], ["S", "8j", 0.1572, 0.1725, 0.675]], "relaxed_in": "r²SCAN+rVV10", "starting_structure": "a calculated one from the Alexandria database"}, "values": {"band_gap_eV": 0.0}, "ground_state": {"method": "r²SCAN+rVV10", "program": "dft", "energy_above_hull_meV_per_atom": 126, "band_gap_eV": 0.0, "band_gap_with_spin_orbit_eV": 0.0, "magnetic_order": "antiferromagnetic"}, "notes_on_the_results": {"notes": ["The remaining notes are on the crystal's structure and ground state.", "The crystal's relaxation moved far from the starting structure.", "The crystal's strongest bonds, judged by their lengths, formed layers before its relaxation, and now form a three-dimensional network."]}, "run_times": {"this_property": ["HSE06 single point with band energies, 2 runs (22 atoms, 45 k-points, bands at 9 k-points, spin-polarised): 2.1 to 2.7 min each on 32 vCPUs (Intel Xeon).", "PBEsol+U single point, 6 runs (22 atoms, 6 k-points, spin-polarised): 11 to 27 s each on 4 vCPUs (Intel Xeon), summing to 2.1 min.", "PBEsol+U search for the lowest filling of the orbitals (22 atoms, 6 k-points, spin-polarised, light settings): 64 s on 4 vCPUs (Intel Xeon).", "Together these used 2.8 vCPU-hours."]}}